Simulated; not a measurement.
{"formula": "Ca2H3Cl", "space_group": "P-3m1", "property": "effective masses", "method": {"name": "r²SCAN without spin–orbit coupling or phonons, as the bare bands' conductivity masses, averaged over each edge's carriers at 300 K", "program": "The DFT code and BoltzTraP2 26.3.1", "known_error": "In our tests against HSE06 with spin–orbit coupling, r²SCAN's mean masses were 8% off for the electrons of 12 semiconductors and 13% off for the holes of nine, which were mostly too light."}, "notes": ["A carrier's mass is the harmonic mean over directions.", "The distance to the next band is the least at one k-point, among the states within 0.1 eV of the edge.", "The remaining notes are on the crystal's structure and ground state.", "The gap in r²SCAN is typically 20 to 30% too narrow, by our tests."], "structure": {"cell": {"a": 3.84, "c": 6.563}, "sites": [["Ca", "2d", "1/3", "2/3", 0.1948], ["H", "1a", 0, 0, 0], ["H", "2d", "1/3", "2/3", 0.8444], ["Cl", "1b", 0, 0, 0.5]], "relaxed_in": "r²SCAN", "starting_structure": "a calculated one, made by putting other elements into a structure from the Materials Project or the Crystallography Open Database and relaxing it with the learned potential PET-OMat"}, "values": {"electron_mass_mₑ": 0.64, "electron_masses_by_direction_mₑ": {"in the ab plane": 0.7, "along c": 0.54}, "electron_density_of_states_mass_mₑ": 1.4, "effective_density_of_conduction_states_at_300_K_per_cm3": 4.2e+19, "conduction_bottom_at": "L", "distance_to_the_next_conduction_band_eV": 0.55, "hole_mass_mₑ": 0.29, "hole_masses_by_direction_mₑ": {"in the ab plane": 0.2, "along c": 1.9}, "hole_density_of_states_mass_mₑ": 0.4, "effective_density_of_valence_states_at_300_K_per_cm3": 6.3e+18, "valence_top_at": "A", "distance_to_the_next_valence_band_eV": "over 3"}, "ground_state": {"method": "r²SCAN", "program": "dft", "energy_above_hull_meV_per_atom": 19, "magnetic_order": "none"}, "notes_on_the_results": {"notes": ["Holes, whose edge lies at A: 0.20 mₑ in the ab plane and 1.88 along c, with a harmonic mean of 0.29. Their density-of-states mass, with all bands and valleys, is 0.40 mₑ. At the edge's own wavevector, the next band lies 4.29 eV lower. Among the states within 0.1 eV of the edge, that vertical distance falls to about 3.63 eV."]}, "run_times": {"this_property": ["r²SCAN single point with band energies, 5 runs (6 atoms, 144 k-points): from 6 s (bands at 94 k-points) to 8 s (bands at 320 k-points) on 4 vCPUs (Intel Xeon), summing to 34 s.", "BoltzTraP2, band interpolation and Boltzmann transport (6 atoms, 4 bands, 555 irreducible k-points): 12 s on 4 vCPUs (AMD EPYC).", "Together these used 3.1 vCPU-minutes."]}}